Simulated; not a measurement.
{"formula": "Tl2Cr3Te6", "space_group": "C2/m", "property": "electric field gradients and quadrupole couplings", "method": {"name": "r²SCAN+rVV10", "program": "dft", "known_error": "In our tests on 74 crystals, none a known magnet or with a U, 83 quadrupole couplings lay typically 10% from the measured ones, but small ones can be far off, and in four salts with nearly degenerate d orbitals Fe's Mössbauer splittings were mostly 1.6 to 3 times too large."}, "notes": ["The gradients are for atoms at rest. Vzz is the tensor's principal value of largest size. A coupling is the size of eQVzz/h, for the isotope's tabulated quadrupole moment Q (Stone, IAEA, INDC(NDS)-0833, 2021). A site's number counts its element's sites in the structure's order.", "Spin–orbit coupling is left out, which can move the gradients at and beside Tl and Te. In our tests it moved some heavy elements' by next to nothing, and Bi's in Bi₂Se₃ by over half.", "We haven't compared a gradient at Tl with measurement, so the known error doesn't cover it.", "The gradients are those of the magnetic state, whose order, uneven filling of the orbitals or slight distortion can give a site a gradient or an asymmetry that the structure's symmetry forbids. Where it makes a site's atoms differ, the largest is given. An NQR line leaves out the hyperfine field of that order, which would split it.", "The remaining notes are on the crystal's structure and ground state.", "r²SCAN+rVV10 can give a metal moments that are too large, or that the real one lacks, and can choose the wrong order."], "caution": "Some of these results are doubtful; see the notes after them.", "structure": {"cell": {"a": 6.92, "b": 12.016, "c": 8.123, "beta": 106.89}, "sites": [["Tl", "4g", 0, 0.1644, 0], ["Cr", "2c", 0, 0, 0.5], ["Cr", "4h", 0, 0.3295, 0.5], ["Te", "4i", 0.2711, 0, 0.3116], ["Te", "8j", 0.2329, 0.1657, 0.6919]], "relaxed_in": "r²SCAN+rVV10", "starting_structure": "a calculated one from the Alexandria database"}, "values": {"sites": {"Tl": {"Vzz_1e21_V_per_m2": -9.09, "asymmetry": 0.19}, "Cr1": {"Vzz_1e21_V_per_m2": 0.92, "asymmetry": 0.97, "isotope": "53Cr", "quadrupole_coupling_size_MHz": 3.35, "highest_NQR_line_MHz": 1.92}, "Cr2": {"Vzz_1e21_V_per_m2": 0.73, "asymmetry": 0.32, "Vzz_axis": "at 64° to its shortest bond (to Te)", "isotope": "53Cr", "quadrupole_coupling_size_MHz": 2.63, "highest_NQR_line_MHz": 1.34}, "Te1": {"Vzz_1e21_V_per_m2": -6.21, "asymmetry": 0.93}, "Te2": {"Vzz_1e21_V_per_m2": -5.5, "asymmetry": 0.64}}}, "ground_state": {"method": "r²SCAN+rVV10", "program": "dft", "energy_above_hull_meV_per_atom": 9, "magnetic_order": "ferromagnetic", "kind_of_order_is_decided_in_this_method": false}, "notes_on_the_results": {"notes": ["By Löwdin's projections, Cr1's d orbitals hold 4.87 electrons, and dxy + dx²−y² − (dxz + dyz)/2 − dz² is +0.03, with z along the axis of Vzz; Cr2's d orbitals hold 4.86 electrons, and dxy + dx²−y² − (dxz + dyz)/2 − dz² is +0.03, with z along the axis of Vzz. These counts move charge from anions to cations, so they compare only between sites with like neighbours, and to about 0.03 electron. A positive imbalance makes Vzz more positive, but uneven p orbitals, which aren't counted, often outweigh it.", "At Tl, Te1 and Te2, a coarser mesh of k-points may change the gradient by up to a quarter, or by 0.04 × 10²¹ V/m² where it is small.", "Where the asymmetry is near 1, Vzz's sign and axis say little.", "The remaining notes are on the crystal's structure and ground state.", "The magnetic order is undecided, since the lowest states are too close to rank with confidence."]}, "run_times": {"this_property": ["r²SCAN+rVV10 single point with electric field gradients, 2 runs (11 atoms, spin-polarised): 79 s (294 k-points) and 1.9 min (567 k-points) on 16 vCPUs (Intel Xeon).", "r²SCAN+rVV10 single point (11 atoms, 294 k-points, spin-polarised): 63 s on 16 vCPUs (AMD EPYC).", "Together these used 69 vCPU-minutes."]}}